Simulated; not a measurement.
{"formula": "Cu3AsSe4", "space_group": "I-42m", "property": "vacancy", "of": {"defect": "As vacancy", "charge": 0}, "method": {"name": "r²SCAN supercell, relaxed in a fixed cell", "program": "dft", "known_error": "In 25 pure metals the vacancy's energy was 0.3 eV from the measured one on average and up to 1.1 eV off; no alloy or metallic compound was checked, and of magnetic compounds only two oxides, whose O vacancies were 0.3 and 0.9 eV too high."}, "notes": ["It is in a supercell of 48 atoms that repeats every 10.4 Å.", "In the compound the chemical potential of As is at most its element's, and wherever it is lower, the vacancy costs less by as much.", "The remaining notes are on the crystal's structure and ground state.", "r²SCAN puts Cu's and Ag's filled d levels too high, so such a compound's gap is typically 0.6 to 1.1 eV too narrow, and can close."], "caution": "The crystal's structure or ground state is in some doubt; see the notes after the results.", "values": {"formation_energy_with_its_atom_put_in_its_element_eV": 1.59, "the_same_with_no_atom_moved_eV": 1.94, "element_as": "black As (space group Cmce, not its usual form)", "change_of_net_moment_muB": 0.0}, "structure": {"cell": {"a": 5.566, "c": 11.049}, "sites": [["Cu", "2a", 0, 0, 0], ["Cu", "4d", 0, 0.5, 0.25], ["As", "2b", 0, 0, 0.5], ["Se", "8i", 0.2462, 0.2462, 0.1289]], "relaxed_in": "r²SCAN", "starting_structure": "a calculated one from the Materials Project"}, "ground_state": {"method": "r²SCAN", "program": "dft", "energy_above_hull_meV_per_atom": 0, "magnetic_order": "none"}, "notes_on_the_results": {"notes": ["Relaxing moves the nearest atoms: 4 Se by 0.14 Å inwards on average.", "A learned potential (PET-OMat) gave DFT its first guess, and found no other low minimum by pushing the atoms around this vacancy.", "The remaining notes are on the crystal's structure and ground state.", "Learned potentials relaxed some other structures of this formula and put them higher, and DFT didn't calculate them, so one may still be lower."]}, "run_times": {"this_property": ["The learned potential PET-OMat, relaxations of a supercell with a vacancy (47 atoms, 1 defect position): 22 s on 16 vCPUs (Intel Xeon).", "r²SCAN relaxation in a fixed cell, 2 runs (3×3×3 k-mesh, 5 steps): 2.2 min (48 atoms) and 3.1 min (47 atoms) on 16 vCPUs (AMD EPYC).", "r²SCAN single point, 5 runs: from 56 s (8 atoms, 1,050 k-points) to 6.4 min (47 atoms, 175 k-points) on 16 vCPUs (AMD EPYC), summing to 13 min.", "r²SCAN single point (8 atoms, 162 k-points): 50 s on 4 vCPUs (Intel Xeon Platinum 8488C).", "Together these used 5.1 vCPU-hours.", "Its runs, timed or not, include those on the perfect crystal, but not any shared ones behind its element's energy."]}}